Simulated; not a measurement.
{"material": "WTe₂ on Mo₀.₇₅W₀.₂₅Te₂", "family": "stacked monolayers of transition-metal dichalcogenides", "design": {"first": "Mo0.75W0.25Te2", "second": "WTe2"}, "what": "The band offsets of one monolayer on another. The barrier for an electron is the second sheet's conduction edge less the first's, and for a hole the first's valence edge less the second's. Where a sheet's two faces are of different elements, the one named last faces the other sheet. A polar sheet's free structure may be given either way up. No sheet's stability was tested. Structures are Cartesian, in Å.", "method": "The programs are VASP 6.6.1 (our patched build r9) and our DFT code, both without spin polarisation. Each free sheet is relaxed in r²SCAN+rVV10 in VASP, within its structure type, after a rough relaxation in PBEsol. Its band edges against the vacuum are from HSE06 in VASP, plus a shift by spin–orbit coupling. Its r²SCAN edges, which are given for comparison, are also VASP's, without the coupling. For Mo₀.₇₅W₀.₂₅Te₂, the spin–orbit shift is from r²SCAN in VASP. For WTe₂, the spin–orbit shift is from r²SCAN in VASP. A slightly strained common cell gives the spacing, the binding and the dipole that joining makes, which is added to the offsets. The stack is relaxed in r²SCAN+rVV10 in VASP, with no dipole correction. Its binding and dipole are from single points in r²SCAN+rVV10 in our DFT code, with a dipole correction and without spin–orbit coupling. The common cell stands for a twisted or incommensurate stack, on which the spacing and binding depend. The sheets' mixing of states and screening of each other are left out, as are excitons, and an alloy is one ordered cell. The check against measurements used only VASP, with spin–orbit shifts from r²SCAN, so the steps in our DFT code are untested against measurement.", "check_against_measurements": {"summary": "Five measured barriers for electrons, all between dichalcogenides of Mo, W or Pt, were missed by 0.07 eV on average, and the difference between two that share a sheet by 0.13 eV, against 0.29 for predicting no change. Three are differences of excitons' energies that neglect their binding, so are probably too small (Baranowski 2017, Catanzaro 2023, Zhao 2024), one is converted from a valence offset (Li 2021, with Goryca 2019's gaps), and the only one from tunnelling spectra was missed by 0.26 eV (Zhang 2025). No polar sheet, no sheet of Zr, Hf or Pd, and no gap or binding energy was checked.", "properties": {"barrier for electrons": {"bar": "missed, with only five measured junctions and four independent changes, where it asks for six of each (their error in a change was 0.13 eV, against 0.29 for predicting none)", "least_change_taken_as_resolved": "0.3 eV"}}, "failed": {"barrier for holes": "an error in a change of 1.12 eV, against a bar of 0.35 and 1.07 for predicting no change, mostly through three doubtful measurements among nine"}}, "warnings": ["This is the prismatic form of WTe₂. The monolayer that is grown has the distorted 1T′ structure instead, with a far smaller gap (Tang et al., arXiv:1703.03151).", "The telluride alloy is in its prismatic form. Grown crystals with over about 8% of W are distorted semimetals instead (Rhodes et al., arXiv:1610.02480)."], "caution": "Some of these results are doubtful; see the notes after them.", "first": {"name": "Mo0.75W0.25Te2", "formula": "Mo3WTe8", "structure_type": "trigonal prisms, with the metals ordered in a 2×2 cell", "edges_against_the_facing_vacuum_eV": {"r2SCAN": {"valence": -4.986, "conduction": -3.826}, "HSE06": {"valence": -5.167, "conduction": -3.675}, "HSE06_with_spin_orbit_shift": {"valence": -5.002, "conduction": -3.675}}, "edges_in_this_cell's_zone": ["K", "K"], "gap_eV": 1.328, "least_direct_gap_eV": 1.328, "vacuum_rise_from_far_to_facing_side_eV": 0.0, "before_relaxing": {"symbols": ["Te", "Mo", "Te", "Te", "Mo", "Te", "Te", "Mo", "Te", "Te", "W", "Te"], "cell": [[7.1788, 0.0, 0.0], [-3.5894, 6.217023, 0.0], [0.0, 0.0, 17.58497]], "positions": [[0.0, 2.072341, 7.0], [0.0, 0.0, 8.792485], [0.0, 2.072341, 10.58497], [-1.7947, 5.180853, 7.0], [-1.7947, 3.108512, 8.792485], [-1.7947, 5.180853, 10.58497], [3.5894, 2.072341, 7.0], [3.5894, 0.0, 8.792485], [3.5894, 2.072341, 10.58497], [1.7947, 5.180853, 7.0], [1.7947, 3.108512, 8.792485], [1.7947, 5.180853, 10.58497]]}, "relaxed": {"symbols": ["Te", "Mo", "Te", "Te", "Mo", "Te", "Te", "Mo", "Te", "Te", "W", "Te"], "cell": [[7.085791, 0.0, 0.0], [-3.542896, 6.136475, 0.0], [0.0, 0.0, 17.594649]], "positions": [[-0.000804, 2.045028, 7.001864], [-3.540286, 6.134969, 8.797324], [-0.000804, 2.045028, 10.592785], [-1.771448, 5.113729, 7.0], [-1.771448, 3.071251, 8.797324], [-1.771448, 5.113729, 10.594649], [3.543699, 2.045028, 7.001864], [-0.00261, 6.134969, 8.797324], [3.543699, 2.045028, 10.592785], [1.771448, 5.114657, 7.001864], [1.771448, 3.068238, 8.797324], [1.771448, 5.114657, 10.592785]]}}, "second": {"name": "WTe2", "formula": "WTe2", "structure_type": "trigonal prisms, like MoS₂", "edges_against_the_facing_vacuum_eV": {"r2SCAN": {"valence": -4.834, "conduction": -3.668}, "HSE06": {"valence": -4.999, "conduction": -3.532}, "HSE06_with_spin_orbit_shift": {"valence": -4.718, "conduction": -3.578}}, "edges_in_this_cell's_zone": ["K", "K"], "gap_eV": 1.139, "least_direct_gap_eV": 1.139, "vacuum_rise_from_far_to_facing_side_eV": -0.0, "before_relaxing": {"symbols": ["Te", "W", "Te"], "cell": [[3.6025, 0.0, 0.0], [-1.80125, 3.119857, 0.0], [0.0, 0.0, 17.598054]], "positions": [[-0.0, 2.079904, 7.0], [0.0, 0.0, 8.799027], [-0.0, 2.079904, 10.598054]]}, "relaxed": {"symbols": ["Te", "W", "Te"], "cell": [[3.541878, 0.0, 0.0], [-1.770939, 3.067357, 0.0], [0.0, 0.0, 17.598324]], "positions": [[-0.0, 2.044904, 7.0], [-0.0, 0.0, 8.799162], [-0.0, 2.044904, 10.598324]]}}, "alignment": "type II, with electrons in Mo₀.₇₅W₀.₂₅Te₂ and holes in WTe₂, 1.09 eV apart", "barriers_from_first_into_second_eV": {"electron": 0.049, "hole": -0.237}, "stack": {"principal_strains": [[0.0205, 0.0205], [-0.0193, -0.0193]], "spacing_A": 3.899, "rigid_binding_meV_per_A2": 16.85, "rise_of_second_sheet_by_the_dipole_eV": -0.048, "before_relaxing": {"symbols": ["Te", "Mo", "Te", "Te", "Mo", "Te", "Te", "Mo", "Te", "Te", "W", "Te", "Te", "Mo", "Te", "Te", "Mo", "Te", "Te", "Mo", "Te", "Te", "W", "Te", "Te", "Mo", "Te", "Te", "Mo", "Te", "Te", "Mo", "Te", "Te", "W", "Te", "Te", "W", "Te", "Te", "W", "Te", "Te", "W", "Te", "Te", "W", "Te", "Te", "W", "Te", "Te", "W", "Te", "Te", "W", "Te", "Te", "W", "Te", "Te", "W", "Te", "Te", "W", "Te", "Te", "W", "Te", "Te", "W", "Te", "Te", "W", "Te"], "cell": [[12.524157, 0.0, 0.0], [-6.262077, 10.846239, 0.0], [0.0, 0.0, 24.774973]], "positions": [[2.086887, 7.231646, 7.001864], [6.260543, 10.843576, 8.797324], [2.086887, 7.231646, 10.592785], [5.218399, 9.038532, 7.0], [3.134115, 9.038532, 8.797324], [5.218399, 9.038532, 10.594649], [2.086887, 3.614593, 7.001864], [6.260542, 7.233489, 8.797324], [2.086887, 3.614593, 10.592785], [5.219346, 5.423119, 7.001864], [3.13104, 5.423119, 8.797324], [5.219346, 5.423119, 10.592785], [2.086886, 0.00082, 7.001864], [6.260542, 3.61275, 8.797324], [2.086886, 0.00082, 10.592785], [5.218399, 1.807706, 7.0], [3.134115, 1.807706, 8.797324], [5.218399, 1.807706, 10.594649], [8.348965, 7.230006, 7.001864], [6.260542, 0.002663, 8.797324], [8.348965, 7.230006, 10.592785], [-1.042732, 9.038532, 7.001864], [-3.131038, 9.038532, 8.797324], [-1.042732, 9.038532, 10.592785], [8.348965, 3.616233, 7.001864], [-0.001536, 7.228163, 8.797324], [8.348965, 3.616233, 10.592785], [-1.043679, 5.423119, 7.0], [-3.127963, 5.423119, 8.797324], [-1.043679, 5.423119, 10.594649], [2.086887, 10.845419, 7.001864], [-0.001536, 3.618076, 8.797324], [2.086887, 10.845419, 10.592785], [-1.042733, 1.807706, 7.001864], [9.393118, 1.807706, 8.797324], [-1.042733, 1.807706, 10.592785], [7.053777, 5.732174, 17.774973], [7.535476, 7.678935, 15.975811], [7.053777, 5.732174, 14.176649], [8.017174, 2.39487, 17.774973], [8.498872, 4.34163, 15.975811], [8.017174, 2.39487, 14.176649], [2.718493, 9.903805, 17.774973], [9.462268, 1.004326, 15.975811], [2.718493, 9.903805, 14.176649], [3.681889, 6.566501, 17.774973], [4.163587, 8.513261, 15.975811], [3.681889, 6.566501, 14.176649], [4.645285, 3.229196, 17.774973], [5.126984, 5.175956, 15.975811], [4.645285, 3.229196, 14.176649], [-0.653396, 10.738131, 17.774973], [6.09038, 1.838652, 15.975811], [-0.653396, 10.738131, 14.176649], [0.310001, 7.400827, 17.774973], [0.791699, 9.347587, 15.975811], [0.310001, 7.400827, 14.176649], [1.273397, 4.063522, 17.774973], [1.755096, 6.010283, 15.975811], [1.273397, 4.063522, 14.176649], [2.236794, 0.726218, 17.774973], [2.718492, 2.672978, 15.975811], [2.236794, 0.726218, 14.176649], [-3.061887, 8.235153, 17.774973], [-2.580189, 10.181913, 15.975811], [-3.061887, 8.235153, 14.176649], [-2.098491, 4.897848, 17.774973], [-1.616793, 6.844609, 15.975811], [-2.098491, 4.897848, 14.176649], [11.389062, 1.560544, 17.774973], [-0.653396, 3.507304, 15.975811], [11.389062, 1.560544, 14.176649], [6.090381, 9.069479, 17.774973], [0.31, 0.17, 15.975811], [6.090381, 9.069479, 14.176649]]}, "relaxed": {"symbols": ["Te", "Mo", "Te", "Te", "Mo", "Te", "Te", "Mo", "Te", "Te", "W", "Te", "Te", "Mo", "Te", "Te", "Mo", "Te", "Te", "Mo", "Te", "Te", "W", "Te", "Te", "Mo", "Te", "Te", "Mo", "Te", "Te", "Mo", "Te", "Te", "W", "Te", "Te", "W", "Te", "Te", "W", "Te", "Te", "W", "Te", "Te", "W", "Te", "Te", "W", "Te", "Te", "W", "Te", "Te", "W", "Te", "Te", "W", "Te", "Te", "W", "Te", "Te", "W", "Te", "Te", "W", "Te", "Te", "W", "Te", "Te", "W", "Te"], "cell": [[12.524157, 0.0, 0.0], [-6.262077, 10.846239, 0.0], [0.0, 0.0, 25.09991]], "positions": [[2.088149, 7.22984, 7.00326], [6.259085, 10.841218, 8.770794], [2.086514, 7.230972, 10.547413], [5.218331, 9.038436, 7.0], [3.132922, 9.039037, 8.772076], [5.211452, 9.03815, 10.543568], [2.088416, 3.616164, 7.002926], [6.258947, 7.233403, 8.773922], [2.093061, 3.61289, 10.541785], [5.217554, 5.422961, 7.00376], [3.132063, 5.423522, 8.775283], [5.216823, 5.422089, 10.54938], [2.087315, -0.000859, 7.002548], [6.259957, 3.611932, 8.774821], [2.086908, -0.006696, 10.539256], [5.218682, 1.807681, 7.00053], [3.13694, 1.805967, 8.772274], [5.220469, 1.804391, 10.550018], [8.349594, 7.23069, 7.003323], [6.258913, 0.003408, 8.772552], [8.348418, 7.23024, 10.546953], [-1.044141, 9.038738, 7.003096], [-3.130565, 9.036111, 8.773167], [-1.043987, 9.037117, 10.547862], [8.349712, 3.61546, 7.003278], [-0.001236, 7.227962, 8.772065], [8.35156, 3.62036, 10.545676], [-1.043819, 5.423108, 7.000144], [-3.125883, 5.424135, 8.773352], [-1.038958, 5.426662, 10.546868], [2.087197, 10.847078, 7.002845], [2e-06, 3.620637, 8.771152], [2.083656, 10.850339, 10.543746], [-1.044098, 1.80754, 7.00216], [9.391641, 1.809528, 8.773038], [-1.042967, 1.810426, 10.534633], [7.053345, 5.732, 18.098034], [7.537649, 7.677202, 16.271829], [7.054118, 5.730946, 14.439453], [8.016219, 2.394725, 18.098058], [8.496721, 4.340398, 16.271787], [8.015527, 2.390808, 14.442794], [2.718693, 9.902996, 18.097641], [9.460459, 1.003049, 16.273914], [2.722522, 9.899449, 14.444049], [3.681795, 6.56662, 18.097646], [4.165835, 8.511591, 16.271343], [3.683787, 6.566201, 14.439749], [4.64565, 3.229519, 18.097773], [5.127047, 5.176996, 16.271034], [4.643823, 3.232785, 14.440624], [-0.65325, 10.738345, 18.097079], [6.089129, 1.838596, 16.269889], [-0.652561, 10.739848, 14.4391], [0.309586, 7.401059, 18.096752], [0.791508, 9.347809, 16.269166], [0.308503, 7.400045, 14.438979], [1.273345, 4.064555, 18.09892], [1.755393, 6.011777, 16.270812], [1.268474, 4.066281, 14.446851], [2.237525, 0.726219, 18.098665], [2.718264, 2.676643, 16.273627], [2.237822, 0.732596, 14.449462], [-3.061247, 8.234981, 18.097449], [-2.578501, 10.182476, 16.270792], [-3.060551, 8.237357, 14.440523], [-2.099208, 4.898191, 18.098036], [-1.617653, 6.84433, 16.26939], [-2.103588, 4.894601, 14.443861], [11.388447, 1.560244, 18.09991], [-0.655159, 3.507753, 16.274861], [11.387928, 1.558049, 14.453992], [6.090802, 9.06906, 18.098491], [0.311152, 0.170007, 16.275429], [6.096894, 9.069523, 14.447472]]}}, "notes_on_the_results": {"warnings": ["One barrier is too near zero for this method to settle the type of alignment."]}, "run_times": ["single point in r²SCAN+rVV10, in our DFT code, 3 runs (36 to 75 atoms): 20 to 107 s each on 16 vCPUs (AMD EPYC, Intel Xeon)."]}